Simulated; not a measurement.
{"formula": "Li2Ba2SbAs", "space_group": "P-6m2", "property": "point defect", "of": {"defect": "As on Sb's site"}, "method": {"name": "r²SCAN+rVV10 supercell at one k-point, searched from several starting structures in PBEsol, corrected for its size, and set against HSE06's band edges", "program": "VASP 6.6.1, with our DFT code for the band edges and the permittivity, and pydefect 0.10.1 for the correction"}, "notes": ["Charges from +2 to −2 were calculated, in a supercell of 48 atoms whose images lie 9.5 Å apart. There, at one mean-value k-point, away from Γ, VASP relaxed 15 defect structures with PBEsol, and then, with r²SCAN+rVV10, the best at each charge that the defect held. A relaxation stops, often at its first step in the second functional, once it is predicted to gain under 4 meV more in the first or 8 meV in the second, and that gain is counted. One that runs out of steps may have up to 50 meV left. The size correction (after Kumagai and Oba) uses a static permittivity of 17 to 29 by axis.", "The remaining notes are on the crystal's structure and ground state.", "Without spin–orbit coupling, a narrow gap in r²SCAN+rVV10 of a compound of Sb, Te, Hg or Tl can be too wide as well as too narrow.", "With spin–orbit coupling a gap in r²SCAN+rVV10 is usually too narrow, so it needn't be nearer the real one than the gap without."], "caution": "Some of these results are doubtful; see the notes after them.", "values": {"host_band_gap_eV": 1.34, "stable_charges": [0], "transition_levels": [], "formation_energy_with_fermi_level_at_valence_band_top_eV": {"0": -0.24, "-1": 1.38, "-2": 3.4}, "formation_energy_with_fermi_level_in_mid_gap_eV": -0.24, "growth_for_these_energies": {"favours_the_defect": "most", "chemical_potentials_from_elements_at_0_K_eV": {"As": -3.26, "Sb": -3.13}, "in_equilibrium_with": ["the phases into which the crystal would decompose, in its place", "solid LiBaAs (structure by analogy)", "solid LiBaSb from the Materials Project"]}}, "structure": {"cell": {"a": 4.76, "c": 8.955}, "sites": [["Li", "1a", 0, 0, 0], ["Li", "1d", "1/3", "2/3", 0.5], ["Ba", "2i", "2/3", "1/3", 0.2402], ["Sb", "1b", 0, 0, 0.5], ["As", "1c", "1/3", "2/3", 0]], "relaxed_in": "r²SCAN+rVV10", "starting_structure": "a calculated one from the Open Quantum Materials Database"}, "ground_state": {"method": "r²SCAN+rVV10", "program": "our DFT code", "energy_above_hull_meV_per_atom": 14, "magnetic_order": "none"}, "notes_on_the_results": {"notes": ["Its formation energy is below zero at every Fermi level, so either the crystal takes up this defect in bulk, or a competing phase that would limit it isn't listed.", "Aligned by the mean electrostatic potential, HSE06's valence-band top lies 0.20 eV below r²SCAN+rVV10's, and its conduction-band bottom 0.12 eV above r²SCAN+rVV10's, whose gap is 1.03 eV with the supercell's settings. These values leave out spin–orbit coupling, which narrows the ground state's gap by 0.16 eV. Unless it is said below, a deep level stays put while those edges move, so its depth changes by that edge's shift.", "The defect is neutral at every Fermi level, with no level in the gap. No negative state was found to be stable in the gap (though the crossing (0/−1) lies only 0.28 eV inside the conduction band).", "At a charge of 0, it has 3 Li at 2.62 to 2.65 Å and 6 Ba at 3.54 Å, where Sb had 3 Li at 2.75 Å and 6 Ba at 3.60 Å.", "These energies put the crystal 14 meV per atom above its competing phases of other formulas, which is within the functional's error, so it is taken as level with them, which narrows the chemical potentials' range or fixes them.", "At a charge of −2, where it isn't stable, the last carriers may be the band's own, which only so small a cell holds near the defect. An electron that might trap itself beside it wasn't sought. Only the nearest neighbours are listed, so longer bonds may be left out."], "on_the_method": {"known_error": "This sort of defect wasn't checked systematically, but donors' levels deeper than 0.1 eV were 0.4 eV from measured ones on average, and anion vacancies' 0.6 eV; formation energies were 0.5 eV off for Schottky and Frenkel pairs, nearly all in halides, and a like calculation of neutral oxygen vacancies was 0.8 eV off."}}, "run_times": {"this_property": ["Our DFT code, r²SCAN single point, 2 runs (6 atoms): 8 s (75 k-points) and 16 s (320 k-points) on 4 vCPUs (Intel Xeon).", "Our DFT code, r²SCAN single point with band energies, 3 runs (6 atoms): from 9 s (75 k-points, bands at 18 k-points) to 17 s (75 k-points, bands at 56 k-points) on 4 vCPUs (Intel Xeon), summing to 39 s.", "Our DFT code, HSE06 single point with band energies (6 atoms, 108 k-points, bands at 1 k-point): 53 s on 16 vCPUs (Intel Xeon).", "Our DFT code, r²SCAN DFPT Γ-point phonons, permittivity and Born charges with their ground state (6 atoms, 196 k-points, further k-points of its own for the field's response): 49 s on 16 vCPUs (Intel Xeon).", "pydefect, finite-size charge corrections, 17 runs: 2 to 3 s each on 4 vCPUs, summing to 46 s.", "Its runs, timed or not, include those on the perfect crystal, and any on an element, but not those behind its hull of competing phases."]}}